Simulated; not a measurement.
{"formula": "Ti2VZnC", "space_group": "P4/mmm", "property": "altermagnetism and spin splitting", "method": {"name": "r²SCAN", "program": "dft", "known_error": "Its classing of a given order agreed with a second analysis for all 137 antiferromagnets in our tests, so it is as sure as the calculated order and structure."}, "notes": ["The remaining notes are on the crystal's structure and ground state.", "r²SCAN can give a metal moments that are too large, or that the real one lacks, and can choose the wrong order."], "caution": "The crystal's structure or ground state is in some doubt; see the notes after the results.", "structure": {"cell": {"a": 4.157, "c": 3.975}, "sites": [["Ti", "2e", 0, 0.5, 0.5], ["V", "1a", 0, 0, 0], ["Zn", "1c", 0.5, 0.5, 0], ["C", "1b", 0, 0, 0.5]], "relaxed_in": "r²SCAN", "starting_structure": "a calculated one from the Alexandria database"}, "values": {"is_altermagnet": false, "largest_spin_moment_within_a_sphere_μB": 1.02}, "ground_state": {"method": "r²SCAN", "program": "dft", "energy_above_hull_meV_per_atom": 65, "magnetic_order": "antiferromagnetic"}, "notes_on_the_results": {"notes": ["In the calculated order, spins are opposed in all of the V–V pairs at 3.98 Å and in 1/4 at 4.16 Å. The real crystal's pattern can be another.", "It isn't an altermagnet, since a translation takes one spin's atoms to the other's, which makes the two spins' bands the same at every k-point. None of the orders that were searched is one.", "The remaining notes are on the crystal's structure and ground state.", "In its magnetic order, a distortion shifts atoms by up to 0.01 Å, which is averaged out in the structure that is given."]}}